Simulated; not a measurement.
{"formula": "Mg2Pd3O8", "space_group": "C2/m", "property": "Bader charges", "method": {"name": "r²SCAN, with Bader's analysis of the density", "program": "our DFT code", "known_error": "In our tests on over 100 crystals, our DFT code's and VASP's mean charges of an element differed by 0.01 e in the median, and by about 0.3 e at most, in perchlorates, where our DFT code's match a calculation with all the electrons."}, "notes": ["Sites are numbered by element in the order of the structure's list, and are given only where an element's atoms differ by 0.05 e or more.", "A Bader charge is not an oxidation state: in a salt it's usually smaller, and in an alloy it also counts how the atoms share the space.", "Our own script averages the atoms' charges, and gives any maximum of the density on a bond between two like atoms of a non-metal or metalloid to those atoms.", "The remaining notes are on the crystal's structure and ground state.", "In our tests on compounds of Rh, Ir, Pd, Pt or Au with oxygen or a halogen, the gap in r²SCAN was typically 30 to 50% narrower than HSE06's, which may itself be too wide."], "structure": {"cell": {"a": 9.783, "b": 5.93, "c": 5.168, "beta": 101.35}, "sites": [["Mg", "4i", 0.294, 0, 0.9124], ["Pd", "2a", 0, 0, 0], ["Pd", "4h", 0, 0.252, 0.5], ["O", "4i", 0.1061, 0, 0.3696], ["O", "4i", 0.3928, 0, 0.6151], ["O", "8j", 0.122, 0.228, 0.8628]], "relaxed_in": "r²SCAN", "starting_structure": "a calculated one from the Alexandria database"}, "values": {"mean_charges_e": {"Mg": 1.76, "Pd": 1.5, "O": -1.0}, "charges_of_unlike_sites_e": {"Pd1": 1.45, "Pd2": 1.53, "O1": -0.82, "O2": -1.0, "O3": -1.1}, "mean_basin_volumes_Å3": {"Mg": 5.2, "Pd": 10.9, "O": 13.0}}, "ground_state": {"method": "r²SCAN", "program": "our DFT code", "energy_above_hull_meV_per_atom": 32, "magnetic_order": "none"}, "run_times": {"this_property": ["Our DFT code, r²SCAN single point with Bader charges (13 atoms, 288 k-points): 23 s on 4 vCPUs (AMD EPYC)."]}}